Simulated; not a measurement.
{"formula": "Mg2ScMoO6", "space_group": "P1", "property": "altermagnetism and spin splitting", "method": {"name": "r²SCAN+U (U = 2.7 eV on Mo)", "program": "dft", "known_error": "Its classing of a given order agreed with a second analysis for all 137 antiferromagnets in our tests, so it is as sure as the calculated order and structure."}, "notes": ["These values belong to the calculated collinear order, which may well not be the real one, and another order would have others.", "The remaining notes are on the crystal's structure and ground state.", "The gap in r²SCAN+U may be too narrow, but a U on Mo or W can also open a gap in a crystal that is really a metal.", "r²SCAN+U can choose the wrong magnetic order, or give one to a crystal that really has none.", "A U can give moments to a compound with one d electron that really has none, as it does the metal SrVO₃, and VO₂, whose ions really pair."], "structure": {"cell": {"a": 5.16, "b": 5.182, "c": 5.53, "alpha": 62.11, "beta": 62.74, "gamma": 60.69}, "sites": [["Mg", "1a", 0, 0, 0], ["Mg", "1a", 0.4944, 0.5126, 0.5021], ["Sc", "1a", 0.7894, 0.7923, 0.6393], ["Mo", "1a", 0.2901, 0.306, 0.1204], ["O", "1a", 0.0919, 0.3983, 0.8323], ["O", "1a", 0.1786, 0.9259, 0.3203], ["O", "1a", 0.3876, 0.6948, 0.8248], ["O", "1a", 0.5521, 0.2087, 0.3146], ["O", "1a", 0.6764, 0.0984, 0.8289], ["O", "1a", 0.9053, 0.584, 0.3127]], "relaxed_in": "r²SCAN+U (U = 2.7 eV on Mo)", "starting_structure": "a calculated one from the Alexandria database"}, "values": {"is_altermagnet": false, "largest_spin_moment_within_a_sphere_μB": 0.5}, "ground_state": {"method": "r²SCAN+U", "program": "dft", "energy_above_hull_meV_per_atom": 50, "magnetic_order": "antiferromagnetic"}, "notes_on_the_results": {"notes": ["In the calculated order, spins are opposed in all of the Mo–Mo pairs at 5.16 Å and in all at 5.18 Å. The real crystal's pattern can be another.", "It isn't an altermagnet, since a translation takes one spin's atoms to the other's, which makes the two spins' bands the same at every k-point. None of the orders that were searched is one."]}}